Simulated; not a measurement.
{"formula": "CsBiCuTe3", "space_group": "P2_1/m", "property": "orbital make-up of the electronic states", "method": {"name": "r²SCAN+rVV10, with Löwdin's projections of the states", "program": "our DFT code", "known_error": "In our tests on 61 crystals, our DFT code and VASP agreed within 0.05 eV on a centre and 1 point on a share nine times in ten, but another choice of orbitals often changes a share by 10 to 60% of itself, and typically moves a centre by 0.1 eV, or by 0.3 for an early metal's d and 0.7 for a metal's p."}, "notes": ["Our DFT code projects the states on free atoms' orbitals, made orthogonal by Löwdin's method, and our own script averages over energy, so counts and shares are approximate.", "A shell's centre is the mean energy of the middle 80% of its filled states, over all its element's atoms, and its marks are the means around their 10% and 90% points. Its count includes its share of the bonds, so a formally empty shell has one too.", "Energies are from the Fermi level, and states are counted down to −12 eV, or −17 for Cs 5p, Bi 6s, Bi 6p, Te 5s and Te 5p. A shell may have gaps between its marks, so its centre is a mean and needn't be a level. Weight in a distant band can pull a mark far out, and the centre too.", "Densities of states are of both spins, and are converged to about 5%, except beside narrow peaks and in dips. Those at the Fermi level are averaged over about 0.1 eV, so beside a steep edge they take in its tail.", "The empty d shell of Cs isn't projected on, though those of Ca, Sr and Ba are. So the other atoms' figures take in part of that weight, and can read up to about a fifth higher than they would beside one of those three.", "The rest of the states lies in shells that aren't named, such as most elements' outer s, or in no orbital, as between the atoms. Most metals' empty p shells aren't projected on, so their neighbours' counts and shares take in part of that weight.", "These states are calculated without spin–orbit coupling, which would split Bi 6p, Cs 5p and Te 5p."], "structure": {"cell": {"a": 10.432, "b": 4.316, "c": 10.66, "beta": 113.71}, "sites": [["Cs", "2e", 0.2374, 0.25, 0.2142], ["Bi", "2e", 0.138, 0.25, 0.6745], ["Cu", "2e", 0.5743, 0.25, 0.0705], ["Te", "2e", 0.4683, 0.25, 0.8088], ["Te", "2e", 0.8197, 0.25, 0.5174], ["Te", "2e", 0.8402, 0.25, 0.1095]], "relaxed_in": "r²SCAN+rVV10", "starting_structure": "a calculated one from the Alexandria database"}, "values": {"filled_shells": {"Cs 5p": {"electrons_per_atom": 6.0, "centre_eV": -8.67, "lower_mark_eV": -9.0, "upper_mark_eV": -8.5}, "Bi 6s": {"electrons_per_atom": 1.9, "centre_eV": -10.48, "lower_mark_eV": -12.6, "upper_mark_eV": -4.1}, "Bi 6p": {"electrons_per_atom": 2.5, "centre_eV": null, "lower_mark_eV": null, "upper_mark_eV": -1.6}, "Cu 3d": {"electrons_per_atom": 9.7, "centre_eV": -2.44, "lower_mark_eV": -3.4, "upper_mark_eV": -1.1}, "Te 5s": {"electrons_per_atom": 1.8, "centre_eV": -10.52, "lower_mark_eV": -11.9, "upper_mark_eV": -7.4}, "Te 5p": {"electrons_per_atom": 4.6, "centre_eV": -1.93, "lower_mark_eV": -4.2, "upper_mark_eV": -0.3}}, "states_at_the_fermi_level_per_eV_per_atom": 0.48, "mean_states_per_eV_per_atom_in_ranges_from_the_fermi_level": {"−1.5 to 0 eV": 0.98, "−0.3 to 0 eV": 0.81, "0 to 0.3 eV": 0.35, "0 to 1.5 eV": 0.11}, "shares_at_the_fermi_level_percent": {"Te 5p": 74, "Cu 3d": 16, "Bi 6s": 3, "Bi 6p": 2, "Te 5s": 1, "the rest": 4}, "states_at_the_fermi_level_per_eV_per_atom_of_its_element": {"Bi 6s": 0.097, "Bi 6p": 0.06, "Cu 3d": 0.45, "Te 5s": 0.006, "Te 5p": 0.71}}, "ground_state": {"method": "r²SCAN+rVV10", "program": "our DFT code", "energy_above_hull_meV_per_atom": 59, "magnetic_order": "none"}, "notes_on_the_results": {"notes": ["Part of Bi 6p lies far down, among the s bands, which pull its lower mark down to −9.3 eV, and can pull its centre too, which comes out at −3.53 eV, so neither is given as a value.", "Within 1.5 eV of the Fermi level the density of states, per eV and atom and averaged over about 0.1 eV, is highest (1.20) at −0.80 eV. Within 1.5 eV of the Fermi level it is lowest (0.000) at +1.20 eV."]}, "run_times": {"this_property": ["Our DFT code, r²SCAN+rVV10 single point with density of states (12 atoms, 128 k-points, 735-point k-mesh for the density of states): 1.8 min on 16 vCPUs (Intel Xeon)."]}}